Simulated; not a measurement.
{"formula": "Mo2N", "space_group": "Pbcn", "property": "band gap", "method": {"name": "HSE06, without phonons or spin–orbit coupling", "program": "dft", "known_error": "In our tests HSE06 closed several narrow gaps, of up to 0.3 eV, and an optical one of 0.75 eV. A zero can also be false where the real crystal has a lower symmetry."}, "notes": ["The calculation keeps the crystal's symmetry, so it could miss a gap that needs orbitals or charges to order, or atoms to pair."], "caution": "The crystal's structure or ground state is in some doubt; see the notes after the results.", "structure": {"cell": {"a": 4.871, "b": 5.965, "c": 5.027}, "sites": [["Mo", "8d", 0.2459, 0.1358, 0.0951], ["N", "4c", 0, 0.3819, 0.25]], "relaxed_in": "r²SCAN", "starting_structure": "a calculated one from the Alexandria database"}, "values": {"band_gap_eV": 0.0}, "measured": ["Measured on Mo2N (phase not stated): band gap 0 eV (a metal, no gap)."], "ground_state": {"method": "r²SCAN", "program": "dft", "energy_above_hull_meV_per_atom": 45, "band_gap_eV": 0.0, "magnetic_order": "none"}, "notes_on_the_results": {"notes": ["The remaining notes are on the crystal's structure and ground state.", "Another structure of this formula, one built by analogy with a form of Tc₂N, in space group P6_3/mmc, lies 26 meV per atom below the crystal."]}, "run_times": {"this_property": ["HSE06 single point with band energies (12 atoms, 108 k-points, bands at 8 k-points): 84 s on 16 vCPUs (AMD EPYC).", "HSE06 single point (12 atoms, 108 k-points): 42 s on 16 vCPUs (AMD EPYC).", "Together these used 34 vCPU-minutes."]}}